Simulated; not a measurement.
{"material": "amorphous As₄₀Se₄₃Te₁₇", "nominal_atomic_percent": {"As": 40.0, "Se": 43.0, "Te": 17.0}, "how_its_cells_were_made": "A learned potential (a NEP) cooled 6 melts of about 100 atoms (starting temperature 1200 K) at 0.7 K/ps, under 0.3 GPa, and another, PET-MAD, annealed them. VASP, in r²SCAN+rVV10 without spin, then relaxed each glass's atoms and volume at 0 K. The melts were cooled under a load, which was chosen to bring six trial glasses near their measured densities. So fast a quench leaves more disorder than a real glass has, and the composition may really crystallise or unmix.", "cell": "Number 4 of 6. One cell's values scatter about the glass's.", "atoms_in_the_cell": {"As": 40, "Se": 43, "Te": 17}, "structure": {"method": "A learned potential's quench, last relaxed in r²SCAN+rVV10 by our DFT code.", "cubic_cell_side_angstrom": 14.538, "positions_angstrom": {"As": [[12.35, 6.86, 5.26], [4.53, 13.71, 9.85], [11.13, 8.94, 2.43], [3.87, 9.23, 2.76], [9.85, 9.59, 13.59], [9.94, 2.5, 3.58], [5.8, 4.14, 5.8], [7.55, 6.74, 13.44], [0.13, 9.14, 12.61], [2.28, 2.66, 11.09], [14.25, 9.56, 3.29], [8.49, 14.02, 12.73], [14.25, 12.28, 14.43], [4.83, 2.2, 8.09], [8.15, 11.41, 4.28], [2.43, 9.07, 11.65], [0.33, 0.38, 6.42], [8.42, 3.66, 0.54], [7.11, 1.48, 0.62], [11.57, 6.38, 12.28], [13.04, 12.28, 7.2], [3.17, 5.89, 3.62], [10.58, 3.61, 9.92], [4.91, 13.4, 3.07], [14.54, 5.63, 4.9], [7.12, 6.42, 10.69], [1.24, 0.68, 10.08], [1.42, 13.1, 2.94], [8.82, 8.41, 1.79], [0.98, 3.47, 2.19], [3.57, 6.21, 9.69], [10.93, 0.25, 8.79], [2.52, 7.7, 7.99], [0.81, 0.01, 14.0], [6.57, 12.82, 7.2], [13.5, 3.56, 13.56], [8.59, 11.71, 8.1], [7.15, 5.21, 8.36], [10.21, 6.75, 9.11], [13.96, 7.57, 9.85]], "Se": [[6.43, 4.96, 0.02], [2.21, 6.68, 11.59], [12.0, 9.17, 0.16], [1.99, 9.63, 9.28], [9.79, 12.03, 6.04], [1.24, 3.65, 14.34], [8.74, 6.54, 7.18], [8.87, 14.28, 0.6], [12.7, 5.76, 14.3], [5.08, 11.68, 8.7], [14.19, 0.63, 11.99], [8.6, 10.61, 0.83], [1.28, 0.66, 4.24], [5.34, 7.83, 9.89], [2.63, 12.74, 10.9], [8.76, 13.79, 9.35], [5.49, 11.78, 1.45], [12.52, 13.13, 9.45], [10.99, 1.43, 10.9], [0.24, 5.77, 2.5], [0.89, 12.68, 7.2], [6.13, 11.17, 5.52], [9.97, 4.53, 12.05], [3.6, 3.86, 6.82], [0.93, 8.83, 0.23], [13.06, 9.13, 5.38], [13.95, 11.91, 3.81], [3.4, 0.28, 7.92], [14.38, 11.53, 12.21], [8.5, 4.28, 2.88], [3.38, 3.69, 2.6], [8.75, 8.15, 10.4], [13.5, 3.42, 5.24], [6.36, 12.78, 12.62], [4.61, 2.78, 10.38], [13.14, 5.46, 10.69], [6.89, 1.51, 12.8], [3.18, 12.21, 4.3], [12.58, 14.24, 5.89], [5.5, 6.03, 4.43], [0.42, 6.5, 7.95], [11.46, 6.64, 3.04], [3.68, 7.1, 1.63]], "Te": [[6.25, 10.4, 11.74], [5.8, 1.99, 4.22], [8.03, 8.8, 4.22], [12.09, 2.81, 1.15], [0.75, 3.13, 9.05], [1.91, 8.92, 4.56], [3.26, 13.96, 13.39], [11.0, 3.53, 5.75], [12.86, 0.35, 2.08], [3.09, 10.72, 0.72], [8.19, 1.01, 5.05], [10.4, 11.74, 12.28], [11.82, 8.73, 8.7], [5.71, 8.52, 13.79], [8.19, 2.93, 9.03], [3.51, 0.55, 1.55], [11.88, 13.47, 14.33]]}}, "density": {"method": "The volume that VASP's r²SCAN+rVV10 gave after the learned potential's quench.", "known_error": "It was about 4% under the measured density in 32 chalcogenide glasses and films.", "g_per_cm3": 4.63}, "thermal_conductivity": {"method": "Calculated by the harmonic theory of Allen and Feldman, in r²SCAN+rVV10 without spin, by our plane-wave PAW DFT code. That relaxed the cell's atoms again at its volume, to 0.003 eV/Å, and found its force constants by perturbation theory, at 300 eV and Γ. They were interpolated to 4×4×4 wavevectors. The long-ranged forces of the Born charges are left out in this cell, where the filled and empty levels at that k-point, which may be a defect's, lie within 0.5 eV, and the levels there are smeared by 0.05 eV. A mode's diffusivity sums its couplings to the others by the heat flux, and we gave that sum's delta function a Gaussian's standard deviation of 0.35 meV, which is four spacings of the lower half of the modes. The modes have Bose–Einstein statistics, and the structure is frozen at every temperature. Anharmonicity, the long free paths of sound waves, any electrons' heat and a film's interfaces are left out.", "known_error": "It usually reads low, and it failed its check on changes. For about 35 chalcogenide glasses and films at room temperature, it gave a median of about 0.75 of the measured value, and 0.6 to 1.15 for eight in ten. Most bulk selenides read about 0.7, as did Ge₂Sb₂Te₅, the best-measured film, while one laboratory's films and two Te-rich glasses mostly read high. It followed the changes among bulk Ge–Ga–Se glasses, but among like tellurides it did worse than assuming none. Other temperatures are unchecked, and many such glasses soften or crystallise below 600 K.", "at_300_k_w_per_m_k": 0.129, "along_x_y_and_z_at_300_k_w_per_m_k": [0.141, 0.132, 0.115], "by_temperature_w_per_m_k": {"100 K": 0.119, "150 K": 0.125, "200 K": 0.127, "250 K": 0.129, "300 K": 0.129, "400 K": 0.13, "500 K": 0.13, "600 K": 0.13}}, "run_times": ["r²SCAN+rVV10 relaxation, perturbation theory and Allen–Feldman sums in our DFT code (100 atoms): 961 s on 16 vCPUs (AMD EPYC)."]}